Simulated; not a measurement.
{"title": "The resistivity that dilute Si adds to Al", "method": "Plane-wave PAW DFT in our DFT code, at 570 eV with a Fermi–Dirac smearing of 0.1 eV. In a small cell of 64 sites, r²SCAN relaxed each defect from one or more shaken starts with no symmetry, and the lowest end was searched for lower electronic and magnetic states in each functional but LAK, which is run without spin, and only where r²SCAN finds no moment. A moment that gains under 0.01 eV is dropped. That form, and up to two within 0.2 eV of it, were then relaxed with their symmetry held in a large cell of 216 sites at the crystal's own lattice, which chose between them. The resistivity is that of a lone defect in the infinite metal, to all orders in the large cell's self-consistent potential (on 4×4×4 k-points), and is averaged over its equivalent sites and orientations. One at.% is one defect for each 100 of the crystal's atoms. PBEsol, RPBE and LAK take the same structure, scaled to their own volume of the crystal. It's the cold, dilute limit, with no phonons, clusters or Kondo effect, and with no spin–orbit coupling unless that is named.", "our tests": "In our r²SCAN tests on about ten symmetric defects in six good metals, a denser mesh or a smearing of 0.04 eV changed the resistivity by at most 2%, and a cell of half the size by at most 4% (or 5% for one very weak scatterer). On 28 impurities' places, about twice as many fresh starts of the same kinds found nothing lower by more than about 0.01 eV, but other kinds of start often did. The functionals' spread is no bound on the error. Where H, B, C, N, O, F, P, S, Cl or Ar stands for a host atom, it was also searched from farther off that site. That found a lower form or pair at about one site in five, as their records say. Other guests had that search only in a few roomy hosts. About 600 of the searched sites also had a wider search in VASP, which led to a still lower form or pair at about 4% of them, so some of the rest probably have one too.", "lab check": "This method passed its lab check on elemental metals. The main method differed from the measured residual resistivities of 67 solutes and vacancies, in 12 elemental metals, by 30% on average, where our limit for passing is 35%. The 6 vacancies were off by a factor of 1.6 on average (5 too high), and the 12 solutes in cobalt by a factor of 1.6 on average (11 too low). The worst was a magnetic solute, too low by a factor of 4.9 in r²SCAN, but within a quarter in three other functionals. The main method differed from 6 less certain values, among them Ru's only two, by a factor of 2.3 on average. We found no measurement for Rh, Ir or a compound.", "host": {"formula": "Al", "structure": "fcc", "space group": "Fm-3m (225)", "a, b and c in r²SCAN, Å": [3.995, 3.995, 3.995]}, "defects": [{"defect": "Si on the Al site", "the added resistivity in the dilute limit, in µΩ·cm per at.%, as a mean over directions": {"r²SCAN": 0.717, "PBEsol": 0.558, "RPBE": 0.566, "LAK": 0.719}, "the methods' range, as % of their mean": 25, "that resistivity from the small cell, in r²SCAN": {"relaxed": 0.722, "with the host's atoms left on their sites": 0.692}, "the relaxed defect, in r²SCAN": {"nearest atoms' distances from it, Å (and those of their sites in the perfect crystal)": ["12 Al at 2.81 (2.83)"], "largest move of a host atom, Å": 0.02, "swelling of the crystal at a fixed number of sites, Å³, from the stress": -2.4}, "search": {"starts": 1}}], "series": ["The resistivity of Si in place of an atom in conductors for wiring", "The resistivity of foreign atoms on the Al site of Al"], "structures, in r²SCAN": {"crystal": {"primitive vectors, Å": [[0.0, 1.9977, 1.9977], [1.9977, 0.0, 1.9977], [1.9977, 1.9977, 0.0]], "atoms, Å": ["Al 0 0 0"], "supercell, in primitive vectors": [[6, 0, 0], [0, 6, 0], [0, 0, 6]]}, "Si on the Al site": {"place in the crystal, Å": [0.0, 0.0, 0.0], "nearest atoms, from there": ["Si 0 0 0", "Al 1.986 1.986 0", "Al -1.986 -1.986 0", "Al 1.986 0 1.986", "Al 0 -1.986 1.986", "Al -1.986 0 -1.986", "Al 0 1.986 -1.986", "Al 0 1.986 1.986", "Al -1.986 0 1.986", "Al -1.986 1.986 0", "Al 0 -1.986 -1.986", "Al 1.986 0 -1.986", "Al 1.986 -1.986 0", "Al 0 0 3.987", "Al 0 3.987 0", "Al -3.987 0 0", "Al 3.987 0 0", "Al 0 -3.987 0", "Al 0 0 -3.987"]}}, "run_times": ["r²SCAN relaxation of the perfect crystal in our DFT code (1 atoms): 3 s on 8 vCPUs (AMD EPYC).", "r²SCAN relaxations from several starts, without symmetry, in our DFT code (64 atoms): 105 s on 16 vCPUs (AMD EPYC).", "r²SCAN search for lower electronic states in our DFT code (64 atoms): 48 s on 16 vCPUs (AMD EPYC).", "PBEsol stresses of the perfect crystal, for its volume, in our DFT code (1 atoms): 5 s on 8 vCPUs (AMD EPYC).", "PBEsol search for lower electronic states in our DFT code (64 atoms): 37 s on 16 vCPUs (AMD EPYC).", "RPBE stresses of the perfect crystal, for its volume, in our DFT code (1 atoms): 6 s on 8 vCPUs (AMD EPYC).", "RPBE search for lower electronic states in our DFT code (64 atoms): 32 s on 16 vCPUs (AMD EPYC).", "r²SCAN relaxation in our DFT code (216 atoms): 47 s on 16 vCPUs (AMD EPYC).", "r²SCAN residual resistivity in our DFT code, 3 runs (64 to 216 atoms): 50 to 307 s each on 16 vCPUs (AMD EPYC).", "PBEsol residual resistivity in our DFT code (216 atoms): 138 s on 16 vCPUs (AMD EPYC).", "RPBE residual resistivity in our DFT code (216 atoms): 135 s on 16 vCPUs (AMD EPYC).", "LAK stresses of the perfect crystal, for its volume, in our DFT code (1 atoms): 6 s on 8 vCPUs (AMD EPYC).", "LAK residual resistivity in our DFT code (216 atoms): 173 s on 16 vCPUs (AMD EPYC).", "r²SCAN single point on the perfect supercell in our DFT code, 2 runs (64 to 216 atoms): 6 to 13 s each on 16 vCPUs (AMD EPYC).", "PBEsol single point on the perfect supercell in our DFT code (216 atoms): 13 s on 16 vCPUs (AMD EPYC).", "RPBE single point on the perfect supercell in our DFT code (216 atoms): 14 s on 16 vCPUs (AMD EPYC).", "r²SCAN stresses of the perfect crystal, for its volume, in our DFT code (1 atoms): 4 s on 8 vCPUs (AMD EPYC)."]}